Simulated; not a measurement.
{"formula": "Na3LiTc2O6", "space_group": "C2/m", "property": "electric field gradients and quadrupole couplings", "method": {"name": "r²SCAN", "program": "dft", "known_error": "In our tests on 74 crystals, none a known magnet or with a U, 83 quadrupole couplings lay typically 10% from the measured ones, but small ones can be far off, and in four salts with nearly degenerate d orbitals Fe's Mössbauer splittings were mostly 1.6 to 3 times too large."}, "notes": ["The gradients are for atoms at rest. Vzz is the tensor's principal value of largest size. A coupling is the size of eQVzz/h, for the isotope's tabulated quadrupole moment Q (Stone, IAEA, INDC(NDS)-0833, 2021). A site's number counts its element's sites in the structure's order.", "The gradients are those of the magnetic state, whose order, uneven filling of the orbitals or slight distortion can give a site a gradient or an asymmetry that the structure's symmetry forbids. Where it makes a site's atoms differ, the largest is given. An NQR line leaves out the hyperfine field of that order, which would split it.", "The remaining notes are on the crystal's structure and ground state.", "r²SCAN can choose the wrong magnetic order, or give one to a crystal that really has none."], "caution": "The crystal's structure or ground state is in some doubt; see the notes after the results.", "values": {"sites": {"Na1": {"Vzz_1e21_V_per_m2": -1.34, "asymmetry": 0.13, "Vzz_axis": "along c", "isotope": "23Na", "quadrupole_coupling_size_MHz": 3.36, "highest_NQR_line_MHz": 1.69}, "Na2": {"Vzz_1e21_V_per_m2": -1.11, "asymmetry": 0.25, "Vzz_axis": "at 44° to its shortest bond (to O)", "isotope": "23Na", "quadrupole_coupling_size_MHz": 2.78, "highest_NQR_line_MHz": 1.41}, "Li": {"Vzz_1e21_V_per_m2": 0.016, "asymmetry": 0.77, "isotope": "7Li", "quadrupole_coupling_size_MHz": 0.016, "highest_NQR_line_MHz": 0.009}, "Tc": {"Vzz_1e21_V_per_m2": 1.92, "asymmetry": 0.08, "isotope": "99Tc", "quadrupole_coupling_size_MHz": 5.97, "highest_NQR_line_MHz": 0.995}, "O1": {"Vzz_1e21_V_per_m2": -4.64, "asymmetry": 0.65, "isotope": "17O", "quadrupole_coupling_size_MHz": 2.87, "highest_NQR_line_MHz": 0.805}, "O2": {"Vzz_1e21_V_per_m2": -4.63, "asymmetry": 0.63, "isotope": "17O", "quadrupole_coupling_size_MHz": 2.87, "highest_NQR_line_MHz": 0.806}}}, "structure": {"cell": {"a": 5.272, "b": 9.142, "c": 5.608, "beta": 108.23}, "sites": [["Na", "2a", 0, 0, 0], ["Na", "4g", 0, 0.3412, 0], ["Li", "2d", 0, 0.5, 0.5], ["Tc", "4h", 0, 0.1674, 0.5], ["O", "4i", 0.2195, 0, 0.7054], ["O", "8j", 0.2442, 0.325, 0.7077]], "relaxed_in": "r²SCAN", "starting_structure": "a calculated one from the Open Quantum Materials Database"}, "ground_state": {"method": "r²SCAN", "program": "dft", "energy_above_hull_meV_per_atom": 0, "magnetic_order": "antiferromagnetic"}, "notes_on_the_results": {"notes": ["The remaining notes are on the crystal's structure and ground state.", "Without a U, the gap in r²SCAN of a compound with moments on an open d shell can be several times too narrow."]}, "run_times": {"this_property": ["r²SCAN single point with electric field gradients (12 atoms, 288 k-points, spin-polarised): 26 s on 16 vCPUs (Intel Xeon)."]}}